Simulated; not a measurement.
{"formula": "C2H6Cl3O2Ta", "space_group": "P-1", "property": "relaxed structure and formation energy", "method": {"name": "r²SCAN+rVV10", "program": "dft", "known_error": "On molecular and organic crystals with hydrogen in our tests, none with a Hubbard U, it put 14 formation energies 0.1 eV per atom below their measured enthalpies, and made volumes 5% too small, on average. Its competing phases and elements may have used any of our builds. Put on one zero, their energies agreed within 0.13 meV per atom in nine of ten, but about one magnetic run in fifty ended in another state."}, "notes": ["The values with spin–orbit coupling rest on a further run, with no atom moved. All the others leave it out.", "The hull is built from a list of measured and predicted phases of these elements, in the same method. Most of those were relaxed by a learned potential and then loosely by DFT, which in a few left the potential's cell as it was.", "In our tests the cohesive energies of 22 transition metals missed by 0.4 eV per atom on average, and a compound carries its elements' errors in proportion.", "The formation energy leaves out zero-point energy, which matters with so much hydrogen.", "The cohesive energy is relative to free atoms, and not to free molecules.", "An organic compound can lie far above the hull and still keep, since its bonds change only over high barriers.", "The groups are judged by their atoms' distances, and leave out bonds to metals.", "A label such as Ta1 counts that element's sites, in the structure's order.", "The formation energy is relative to bcc Ta, H₂ molecules, graphite, O₂ molecules and Cl₂ molecules.", "Our list of phases has no other structure of this formula, so none was compared.", "In a crystal of molecules, the gap in r²SCAN+rVV10 was typically 35 to 45% narrower than by G₀W₀ in our tests."], "structure": {"cell": {"a": 8.13, "b": 8.972, "c": 10.435, "alpha": 76.77, "beta": 89.62, "gamma": 84.45}, "sites": [["Ta", "2i", 0.0462, 0.3034, 0.0297], ["Ta", "2i", 0.4422, 0.6938, 0.4482], ["H", "2i", 0.0399, 0.4033, 0.3166], ["H", "2i", 0.0049, 0.8769, 0.6253], ["H", "2i", 0.0881, 0.9612, 0.3185], ["H", "2i", 0.1, 0.4277, 0.7268], ["H", "2i", 0.1641, 0.6079, 0.7418], ["H", "2i", 0.2148, 0.0947, 0.3628], ["H", "2i", 0.3254, 0.4051, 0.2823], ["H", "2i", 0.3983, 0.0785, 0.8331], ["H", "2i", 0.3837, 0.5894, 0.2016], ["H", "2i", 0.4067, 0.9136, 0.0897], ["H", "2i", 0.4278, 0.0526, 0.1854], ["H", "2i", 0.4745, 0.5777, 0.7881], ["C", "2i", 0.0606, 0.5376, 0.7499], ["C", "2i", 0.0969, 0.0815, 0.3191], ["C", "2i", 0.4275, 0.477, 0.2618], ["C", "2i", 0.4673, 0.9362, 0.1754], ["O", "2i", 0.0012, 0.5116, 0.8839], ["O", "2i", 0.0862, 0.1687, 0.188], ["O", "2i", 0.4206, 0.8305, 0.2888], ["O", "2i", 0.4926, 0.494, 0.3861], ["Cl", "2i", 0.0631, 0.1521, 0.875], ["Cl", "2i", 0.162, 0.6475, 0.448], ["Cl", "2i", 0.24, 0.7254, 0.9568], ["Cl", "2i", 0.2756, 0.2644, 0.5512], ["Cl", "2i", 0.3284, 0.339, -0.0009], ["Cl", "2i", 0.3819, 0.85, 0.5966]], "relaxed_in": "r²SCAN+rVV10", "before_relaxation": {"source": "a measured one from the Crystallography Open Database", "space_group": "P-1", "cell": {"a": 8.17, "b": 9.062, "c": 10.634, "alpha": 75.85, "beta": 89.16, "gamma": 85.45}, "sites": [["Ta", "2i", 0.0383, 0.3047, 0.0345], ["Ta", "2i", 0.4529, 0.6932, 0.4524], ["H", "2i", 0.0196, 0.4119, 0.3085], ["H", "2i", 0.0201, 0.9078, 0.6338], ["H", "2i", 0.0842, 0.9649, 0.3111], ["H", "2i", 0.0965, 0.4334, 0.7336], ["H", "2i", 0.164, 0.5924, 0.7403], ["H", "2i", 0.1758, 0.0909, 0.3593], ["H", "2i", 0.34, 0.4351, 0.2706], ["H", "2i", 0.4051, 0.0733, 0.8365], ["H", "2i", 0.411, 0.5963, 0.2079], ["H", "2i", 0.4216, 0.904, 0.1055], ["H", "2i", 0.4362, 0.0352, 0.1808], ["H", "2i", 0.4761, 0.5586, 0.7833], ["C", "2i", 0.067, 0.533, 0.7516], ["C", "2i", 0.077, 0.072, 0.3163], ["C", "2i", 0.438, 0.492, 0.2602], ["C", "2i", 0.476, 0.931, 0.1772], ["O", "2i", 0.0077, 0.5116, 0.8866], ["O", "2i", 0.0651, 0.1694, 0.1884], ["O", "2i", 0.4399, 0.8282, 0.2952], ["O", "2i", 0.4976, 0.4986, 0.3878], ["Cl", "2i", 0.0661, 0.1585, 0.882], ["Cl", "2i", 0.1722, 0.6522, 0.4487], ["Cl", "2i", 0.247, 0.7203, 0.9636], ["Cl", "2i", 0.2662, 0.2697, 0.5354], ["Cl", "2i", 0.3222, 0.3357, 0.0182], ["Cl", "2i", 0.3891, 0.8465, 0.5969]]}}, "values": {"formation_energy_eV_per_atom": -0.973, "energy_above_hull_meV_per_atom": 103, "cohesive_energy_eV_per_atom": 4.36, "band_gap_eV": 3.53, "gap_is_direct": false, "least_direct_gap_eV": 3.58, "density_g_per_cm3": 3.15, "volume_Å3_per_atom": 13.17, "magnetic_order": "none", "formation_energy_with_spin_orbit_eV_per_atom": -0.972, "band_gap_with_spin_orbit_eV": 3.5, "least_direct_gap_with_spin_orbit_eV": 3.55, "covalent_groups_of_non_metals_per_formula_unit": {"CH3O": 2}, "dimensions_of_bonding": 0, "is_polar": false, "nearest_neighbours_Å": {"H–C": 1.09, "C–O": 1.41, "Ta–O": 1.82, "Ta–Cl": 2.33}, "neighbours": {"Ta1 and Ta2": "3 O (1 at 1.82 and 2 at 2.05 to 2.15 Å) and 3 Cl at 2.33 to 2.37 Å [TaO₃Cl₃ octahedron, uneven bonds, angles 69 to 105°]", "H1, H2, H3, H4, H5, H6, H7, H8, H9, H10, H11 and H12": "1 C at 1.09 Å", "C1, C2, C3 and C4": "3 H at 1.09 Å and 1 O at 1.41 to 1.45 Å", "O1 and O4": "1 C at 1.45 Å and 2 Ta at 2.05 to 2.15 Å", "O2 and O3": "1 C at 1.41 Å and 1 Ta at 1.82 Å (C–O–Ta 159 to 170°)", "Cl1, Cl2, Cl3, Cl4, Cl5 and Cl6": "1 Ta at 2.33 to 2.37 Å"}, "shortest_distances_of_other_pairs_Å": {"Ta–Ta": 3.44}, "lowest_mixture_of_other_formulas": [{"formula": "CH4", "space_group": "I-43m", "share_of_atoms": 0.357, "formation_energy_eV_per_atom": -0.258, "structure_is_from": "the Materials Project"}, {"formula": "TaOCl3", "space_group": "P4_2/mnm", "share_of_atoms": 0.278, "formation_energy_eV_per_atom": -2.084, "structure_is_from": "the Materials Project"}, {"formula": "(H3O)Cl", "space_group": "R3m", "share_of_atoms": 0.238, "formation_energy_eV_per_atom": -0.969, "structure_is_from": "the Materials Project"}, {"formula": "C", "share_of_atoms": 0.071}, {"formula": "Ta2O5", "space_group": "C2/c", "share_of_atoms": 0.056, "formation_energy_eV_per_atom": -3.132, "structure_is_by_analogy": true}], "energy_above_that_mixture_meV_per_atom": 103}, "measured": ["Measured at 100 K: a = 8.170 Å, b = 9.062 Å, c = 10.634 Å, α = 75.85°, β = 89.16° and γ = 85.45° (Marchetti et al., Dalton Transactions, 2009; COD 7002336). The relaxed volume is 3.1% smaller. In the measured cell, the relaxed fractional coordinates put every atom but H within 0.21 Å of its measured place, and every H within 0.35 Å. A measured place of H is often rough, above all where it was found with X-rays, which hardly see H and put it too near the atom that it is bonded to.", "Measured: volume 13.59 Å³/atom (100 K, diffraction)."], "notes_on_the_results": {"notes": ["DFT reaches this structure both by itself and after a learned potential has taken the relaxation's first steps. No distortion of lower symmetry was looked for, except any that an order of spins or orbitals brings, so the crystal may be unstable against one.", "Through its 3 O and 3 Cl, each Ta shares an edge with 1 Ta. That count leaves out C.", "The strongest bonds, judged by their lengths, form separate Ta₂H₁₂C₄O₄Cl₆ groups, and the shortest contact between those is H–H at 2.35 Å. Between atoms other than H it is C–Cl at 3.21 Å.", "No moments survive from a start with parallel spins.", "The band gap is indirect, from the zone-boundary point k = (0, 0.5, 0) to the zone-boundary point k = (0.5, 0, 0). The least direct gap lies at a point near k = (0.47, 0.33, 0.31). Here k is in the reciprocal axes of the conventional cell."]}, "run_times": {"relaxation_and_ground_state": ["The learned potential PET-MAD, first guess at the structure, which DFT may not use (56 atoms): 27 s on 4 vCPUs (Intel Xeon).", "r²SCAN+rVV10 single point, 3 runs (56 atoms): from 7 s (12 k-points) to 23 s (18 k-points, spin-polarised) on 16 vCPUs (AMD EPYC), summing to 47 s.", "r²SCAN+rVV10 relaxation, 4 runs (56 atoms): from 20 s (12 k-points, 6 steps) to 51 s (18 k-points, 11 steps) on 16 vCPUs, summing to 1.9 min.", "r²SCAN+rVV10 single point with band energies, 3 runs (56 atoms, 18 k-points): from 15 s (bands at 15 k-points) to 41 s (bands at 95 k-points) on 16 vCPUs (AMD EPYC), summing to 81 s.", "r²SCAN+rVV10+SOC single point with band energies (56 atoms, 12 k-points, bands at 16 k-points): 34 s on 16 vCPUs (Intel Xeon).", "Together these used 76 vCPU-minutes."]}}